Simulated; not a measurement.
{"formula": "Ba2NF", "space_group": "R-3m", "property": "band gap", "method": {"name": "HSE06, without phonons or spin–orbit coupling, but for the values that name the coupling", "program": "dft", "known_error": "In our tests on 150 semiconductors to which it gave 1 to 4 eV, HSE06 missed the measured gap by 0.3 eV on average, and was up to about 1 eV too narrow in ionic ones."}, "notes": ["Coordinates of k are in the reciprocal axes of the conventional cell."], "caution": "The crystal's structure or ground state is in some doubt; see the notes after the results.", "values": {"band_gap_eV": 1.91, "gap_type": "direct", "valence_top_at": "zone-boundary point k = (0, 0.5, 1)", "conduction_bottom_at": "zone-boundary point k = (0, 0.5, 1)", "least_direct_gap_eV": 1.91, "band_gap_with_spin_orbit_eV": 1.9}, "structure": {"cell": {"a": 3.995, "c": 19.915}, "sites": [["Ba", "6c", 0, 0, 0.2578], ["N", "3a", 0, 0, 0], ["F", "3b", 0, 0, 0.5]], "relaxed_in": "r²SCAN", "starting_structure": "a calculated one from the Materials Project"}, "ground_state": {"method": "r²SCAN", "program": "dft", "energy_above_hull_meV_per_atom": 0, "band_gap_eV": 1.2, "magnetic_order": "none"}, "notes_on_the_results": {"notes": ["The gap with spin–orbit coupling is HSE06's, less the 0.01 eV that the coupling takes from the gap in r²SCAN on this structure.", "The remaining notes are on the crystal's structure and ground state.", "Learned potentials relaxed some other structures of this formula and put them higher, and DFT didn't calculate them, so one may still be lower."]}, "run_times": {"this_property": ["HSE06 single point with band energies (4 atoms, 196 k-points, bands at 1 k-point): 12 s on 16 vCPUs (AMD EPYC).", "r²SCAN+SOC single point with band energies (4 atoms, 108 k-points, with a search for the band edges): 14 s on 16 vCPUs (AMD EPYC).", "Together these used 6.9 vCPU-minutes.", "Of these, the runs added for a study of the band edges with spin–orbit coupling used 3.7 vCPU-minutes."]}}